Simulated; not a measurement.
{"formula": "Sc3MgCo8", "space_group": "R3m", "property": "electric field gradients and quadrupole couplings", "method": {"name": "r²SCAN", "program": "dft", "known_error": "In our tests on 74 crystals, none a known magnet or with a U, 83 quadrupole couplings lay typically 10% from the measured ones, but small ones can be far off, and in four salts with nearly degenerate d orbitals Fe's Mössbauer splittings were mostly 1.6 to 3 times too large."}, "notes": ["The gradients are for atoms at rest. Vzz is the tensor's principal value of largest size. A coupling is the size of eQVzz/h, for the isotope's tabulated quadrupole moment Q (Stone, IAEA, INDC(NDS)-0833, 2021). A site's number counts its element's sites in the structure's order.", "The gradients are those of the magnetic state, whose order, uneven filling of the orbitals or slight distortion can give a site a gradient or an asymmetry that the structure's symmetry forbids. Where it makes a site's atoms differ, the largest is given. An NQR line leaves out the hyperfine field of that order, which would split it.", "The remaining notes are on the crystal's structure and ground state.", "r²SCAN can give a metal moments that are too large, or that the real one lacks, and can choose the wrong order."], "caution": "Some of these results are doubtful; see the notes after them.", "structure": {"cell": {"a": 4.877, "c": 23.757}, "sites": [["Sc", "3a", 0, 0, 0], ["Sc", "3a", 0, 0, 0.1273], ["Sc", "3a", 0, 0, 0.5046], ["Mg", "3a", 0, 0, 0.6277], ["Co", "3a", 0, 0, 0.3138], ["Co", "3a", 0, 0, 0.8146], ["Co", "9b", 0.1669, 0.8331, 0.3973], ["Co", "9b", 0.1648, 0.8352, 0.8982]], "relaxed_in": "r²SCAN", "starting_structure": "a calculated one from the Alexandria database"}, "values": {"sites": {"Sc1": {"Vzz_1e21_V_per_m2": -0.16, "asymmetry": 0.0, "Vzz_axis": "along c (towards a neighbouring Sc)", "isotope": "45Sc", "quadrupole_coupling_size_MHz": 0.864, "highest_NQR_line_MHz": 0.185}, "Sc2": {"Vzz_1e21_V_per_m2": -0.29, "asymmetry": 0.0, "Vzz_axis": "along c (towards a neighbouring Sc)", "isotope": "45Sc", "quadrupole_coupling_size_MHz": 1.53, "highest_NQR_line_MHz": 0.327}, "Sc3": {"Vzz_1e21_V_per_m2": 0.31, "asymmetry": 0.0, "Vzz_axis": "along c (towards a neighbouring Mg)", "isotope": "45Sc", "quadrupole_coupling_size_MHz": 1.63, "highest_NQR_line_MHz": 0.35}, "Mg": {"Vzz_1e21_V_per_m2": 0.04}, "Co1": {"Vzz_1e21_V_per_m2": -0.89, "asymmetry": 0.0, "isotope": "59Co", "quadrupole_coupling_size_MHz": 9.02, "highest_NQR_line_MHz": 1.93}, "Co2": {"Vzz_1e21_V_per_m2": -4.42, "asymmetry": 0.0, "isotope": "59Co", "quadrupole_coupling_size_MHz": 44.9, "highest_NQR_line_MHz": 9.62}, "Co3": {"Vzz_1e21_V_per_m2": -3.24, "asymmetry": 0.75, "isotope": "59Co", "quadrupole_coupling_size_MHz": 32.9, "highest_NQR_line_MHz": 6.63}, "Co4": {"Vzz_1e21_V_per_m2": -4.24, "asymmetry": 0.48, "isotope": "59Co", "quadrupole_coupling_size_MHz": 43.1, "highest_NQR_line_MHz": 9.02}}}, "ground_state": {"method": "r²SCAN", "program": "dft", "energy_above_hull_meV_per_atom": 0, "magnetic_order": "ferromagnetic"}, "notes_on_the_results": {"notes": ["At Sc1, a coarser mesh of k-points changes the gradient by 11%.", "At Sc3, a coarser mesh of k-points changes the gradient by 5%.", "At Mg, Co1, Co2, Co3 and Co4, a coarser mesh of k-points may change the gradient by up to a quarter, or by 0.04 × 10²¹ V/m² where it is small.", "At Mg the asymmetry comes out as 0.00, and 25Mg's coupling and highest NQR line as 0.171 and 0.051 MHz. Only Vzz is given as a value, and it shows only that the gradient is near zero, since in a metal so small a one may be mostly the k-mesh's noise."]}, "run_times": {"this_property": ["r²SCAN single point with electric field gradients, 2 runs (12 atoms, spin-polarised): 63 s (500 k-points) and 2.2 min (1,323 k-points) on 16 vCPUs (AMD EPYC)."]}}